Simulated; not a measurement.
{"formula": "KH3P2O6", "space_group": "P2_1/c", "property": "relaxed structure and formation energy", "method": {"name": "r²SCAN", "program": "dft", "known_error": "On oxides and halides in our tests, it missed measured formation enthalpies by 0.07 eV per atom and volumes by 1% on average. Its competing phases and elements may have used one too. Put on one zero, their energies agreed within 0.13 meV per atom in nine of ten, but about one magnetic run in fifty ended in another state."}, "notes": ["DFT took every step of the relaxation. No distortion of lower symmetry was looked for, except any that an order of spins or orbitals brings, so the crystal may be unstable against one.", "The hull is built from a list of measured and predicted phases of these elements, in the same method. Most of those were relaxed by a learned potential and then loosely by DFT, which in a few left the potential's cell as it was.", "The formation energy leaves out zero-point energy, which matters with so much hydrogen.", "A label such as H1 counts that element's sites, in the structure's order.", "The formation energy is relative to bcc K, H₂ molecules, black P (measured enthalpies usually start from red P or else from white P, which lies higher) and O₂ molecules.", "Our list of phases has no other structure of this formula, so none was compared.", "The gap in r²SCAN is typically 20 to 30% too narrow, by our tests."], "structure": {"cell": {"a": 7.022, "b": 11.076, "c": 10.256, "beta": 130.17}, "sites": [["K", "4e", 0.0786, 0.2449, 0.0048], ["H", "4e", 0.0682, 0.5763, 0.3439], ["H", "4e", 0.3361, 0.5106, 0.1673], ["H", "4e", 0.3634, 0.7166, 0.8876], ["P", "4e", 0.31, 0.5284, 0.9416], ["P", "4e", 0.4765, 0.585, 0.5422], ["O", "4e", 0.138, 0.0767, 0.3473], ["O", "4e", 0.2, 0.5811, 0.4736], ["O", "4e", 0.2447, 0.6376, 0.8251], ["O", "4e", 0.3203, 0.5773, 0.0889], ["O", "4e", 0.3489, 0.0892, 0.7656], ["O", "4e", 0.4917, 0.3155, 0.544]], "relaxed_in": "r²SCAN", "before_relaxation": {"source": "a measured one from the Crystallography Open Database", "space_group": "P2_1/c", "cell": {"a": 7.02, "b": 11.043, "c": 10.236, "beta": 130.41}, "sites": [["K", "4e", 0.0674, 0.2451, 0.0005], ["H", "4e", 0.0913, 0.5792, 0.3623], ["H", "4e", 0.3372, 0.5215, 0.1502], ["H", "4e", 0.393, 0.7376, 0.901], ["P", "4e", 0.3098, 0.5297, 0.9387], ["P", "4e", 0.4747, 0.5848, 0.5412], ["O", "4e", 0.1394, 0.078, 0.3464], ["O", "4e", 0.1996, 0.5834, 0.4698], ["O", "4e", 0.2471, 0.6377, 0.8233], ["O", "4e", 0.3174, 0.577, 0.0861], ["O", "4e", 0.3458, 0.0916, 0.7663], ["O", "4e", 0.4894, 0.3176, 0.5477]]}}, "values": {"formation_energy_eV_per_atom": -1.796, "energy_above_hull_meV_per_atom": 50, "cohesive_energy_eV_per_atom": 4.44, "band_gap_eV": 6.42, "gap_is_direct": false, "least_direct_gap_eV": 6.44, "density_g_per_cm3": 2.18, "volume_Å3_per_atom": 12.7, "magnetic_order": "none", "dimensions_of_bonding": 3, "is_polar": false, "nearest_neighbours_Å": {"H–O": 1.02, "P–O": 1.5, "K–O": 2.74}, "neighbours": {"K": "6 O at 2.74 to 3.03 Å", "H1": "1 O at 1.02 Å, facing 1 O at 1.51 Å (O–H···O 176°)", "H2": "1 O at 1.04 Å, facing 1 O at 1.46 Å (O–H···O 176°)", "H3": "2 O at 1.09 and 1.34 Å (176° apart)", "P1 and P2": "3 O at 1.50 to 1.58 Å and 1 P at 2.19 to 2.20 Å", "O1": "1 P at 1.50 Å and 1 K at 2.75 Å", "O2, O3 and O4": "1 H at 1.02 to 1.09 Å, 1 P at 1.55 to 1.58 Å and 1 K at 2.78 to 3.03 Å", "O5 and O6": "1 H at 1.34 to 1.46 Å, 1 P at 1.51 to 1.52 Å and 1 K at 2.74 to 2.75 Å"}, "lowest_mixture_of_other_formulas": [{"formula": "K(H3PO4)(H2PO4)", "space_group": "P2_1/c", "share_of_atoms": 0.526, "formation_energy_eV_per_atom": -1.794, "structure_is_from": "the Materials Project"}, {"formula": "K3H5P4O14", "space_group": "C2/c", "share_of_atoms": 0.428, "formation_energy_eV_per_atom": -2.051, "structure_is_from": "the Materials Project"}, {"formula": "P15H", "space_group": "P-1", "share_of_atoms": 0.035, "formation_energy_eV_per_atom": -0.017, "structure_is_by_analogy": true}, {"formula": "KHP2O6", "space_group": "P-1", "share_of_atoms": 0.011, "formation_energy_eV_per_atom": -2.177, "structure_is_from": "our own calculations"}], "energy_above_that_mixture_meV_per_atom": 50}, "measured": ["Measured at 100 K: a = 7.020 Å, b = 11.043 Å, c = 10.236 Å and β = 130.41° (Szafranowska et al., Acta Crystallographica C, 2012; COD 2018709). The relaxed volume is 0.9% larger. In the measured cell, the relaxed fractional coordinates put every atom but H within 0.06 Å of its measured place, and every H within 0.29 Å. A measured place of H is often rough, above all where it was found with X-rays, which hardly see H and put it too near the atom that it is bonded to.", "Measured: volume 12.59 Å³/atom (100 K, diffraction)."], "notes_on_the_results": {"notes": ["Its formula gives only the ratio of its atoms. Judged by their distances, some form H2P2O6 and H4P2O6 groups.", "Started from a learned potential's guess instead, DFT ends with 4 of the 48 atoms over 0.15 Å from the places that are given, by up to 0.28 Å for H. That is 14 meV higher for all 48 atoms together.", "The relaxed crystal is itself among the listed phases, one from the Materials Project, and the Materials Project or the COD lists a sample in its space group.", "No moments survive from a start with parallel spins.", "The band gap is indirect, from the zone-boundary point k = (0.5, 0, 0) to Γ. The least direct gap lies at Γ. Here k is in the reciprocal axes of the conventional cell."]}, "run_times": {"relaxation_and_ground_state": ["The learned potential PET-MAD, first guess at the structure, which DFT may not use (48 atoms): 18 s on 4 vCPUs (Intel Xeon).", "r²SCAN single point, 4 runs (48 atoms): from 15 s (24 k-points, spin-polarised) to 25 s (72 k-points) on 16 vCPUs (AMD EPYC), summing to 74 s.", "r²SCAN relaxation, 3 runs (48 atoms): from 21 s (12 k-points, 10 steps) to 31 s (24 k-points, 11 steps) on 16 vCPUs (AMD EPYC), summing to 74 s.", "r²SCAN single point with band energies, 4 runs (48 atoms, 18 k-points): from 11 s (bands at 10 k-points) to 35 s (bands at 69 k-points) on 16 vCPUs (AMD EPYC), summing to 78 s.", "Together these used 61 vCPU-minutes."]}}